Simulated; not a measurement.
{"formula": "Ca2Ir2InAl3", "space_group": "Cm", "property": "Bader charges", "method": {"name": "r²SCAN, with Bader's analysis of the density", "program": "our DFT code", "known_error": "In our tests on over 100 crystals, our DFT code's and VASP's mean charges of an element differed by 0.01 e in the median, and by about 0.3 e at most, in perchlorates, where our DFT code's match a calculation with all the electrons."}, "notes": ["Sites are numbered by element in the order of the structure's list, and are given only where an element's atoms differ by 0.05 e or more.", "A Bader charge is not an oxidation state: in a salt it's usually smaller, and in an alloy it also counts how the atoms share the space.", "Our own script averages the atoms' charges, and gives any maximum of the density on a bond between two like atoms of a non-metal or metalloid to those atoms.", "Electrons between the atoms, as in an electride, count as an atom's unless the density has a maximum there.", "The values leave out spin–orbit coupling."], "values": {"mean_charges_e": {"Ca": 1.39, "Ir": -3.48, "In": -0.07, "Al": 1.42}, "charges_of_unlike_sites_e": {"Ir1": -3.68, "Ir2": -3.28, "Al1": 1.46, "Al2": 1.48, "Al3": 1.32}, "mean_basin_volumes_Å3": {"Ca": 14.2, "Ir": 37.1, "In": 24.9, "Al": 12.3}}, "structure": {"cell": {"a": 10.646, "b": 4.207, "c": 7.351, "beta": 90.2}, "sites": [["Ca", "2a", 0, 0, 0], ["Ca", "2a", 0.117, 0, 0.4883], ["Ir", "2a", 0.2693, 0, 0.9893], ["Ir", "2a", 0.8347, 0, 0.4733], ["In", "2a", 0.416, 0, 0.6865], ["Al", "2a", 0.3754, 0, 0.2943], ["Al", "2a", 0.7275, 0, 0.1712], ["Al", "2a", 0.7274, 0, 0.7932]], "relaxed_in": "r²SCAN", "starting_structure": "a calculated one from the Open Quantum Materials Database"}, "ground_state": {"method": "r²SCAN", "program": "our DFT code", "energy_above_hull_meV_per_atom": 101, "magnetic_order": "none"}, "run_times": {"this_property": ["Our DFT code, r²SCAN single point with Bader charges (8 atoms, 540 k-points): 25 s on 16 vCPUs (Intel Xeon)."]}}